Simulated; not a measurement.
{"formula": "Y8SiTe3S3", "space_group": "R-3m", "property": "plasma frequency and Fermi velocity", "method": {"name": "r²SCAN+rVV10", "program": "The DFT code and BoltzTraP2 26.3.1", "known_error": "In our tests on 28 metals, its plasma frequencies missed the measured ones by 13% in the median and were mostly too high, most of all in the magnets Fe and FeSn, at 1.7 and 2.6 times the measured."}, "notes": ["BoltzTraP2 interpolated the bands from 1156 irreducible k-points. The sums over the Fermi surface are at 300 K, without spin–orbit coupling. The plasma frequency is Drude's, unscreened. All electrons are taken to have one mean free path λ, which isn't calculated. Correlations that make electrons heavier are left out."], "structure": {"cell": {"a": 8.087, "c": 20.77}, "sites": [["Y", "6c", 0, 0, 0.2653], ["Y", "18h", 0.1639, 0.8361, 0.5945], ["Si", "3a", 0, 0, 0], ["Te", "9d", 0.5, 0, 0.5], ["S", "9e", 0.5, 0, 0]], "relaxed_in": "r²SCAN+rVV10", "starting_structure": "a calculated one from the Alexandria database"}, "values": {"plasma_frequency_eV": 2.22, "rms_fermi_velocity_1e5_m_per_s": 3.58, "resistivity_times_mean_free_path_1e-16_ohm_m2": 39.7, "lowest_plasma_frequency_eV": 1.55, "highest_plasma_frequency_eV": 2.48, "resistivity_times_mean_free_path_along_best_axis_1e-16_ohm_m2": 32.3, "resistivity_times_mean_free_path_along_worst_axis_1e-16_ohm_m2": 73.0}, "ground_state": {"method": "r²SCAN+rVV10", "program": "dft", "energy_above_hull_meV_per_atom": 51, "magnetic_order": "none"}, "notes_on_the_results": {"notes": ["The plasma frequency is 2.48 eV in the ab plane and 1.55 along c, with a root mean square of 2.22. On their own k-mesh, these sums have 0.38 states per eV and atom at the Fermi level.", "The resistivity times λ is 32.3 × 10⁻¹⁶ Ω m² in the ab plane and 73.0 along c, with a harmonic mean of 39.7."]}, "run_times": {"this_property": ["r²SCAN+rVV10 single point with band energies, 9 runs (15 atoms, 5×5×5 k-mesh): from 10 s (bands at 32 k-points) to 68 s (bands at 1,156 k-points) on 16 vCPUs (AMD EPYC), summing to 4.0 min.", "BoltzTraP2, band interpolation and Boltzmann transport, 5 runs (15 atoms, 5 bands): from 3 s (32 irreducible k-points) to 11 s (1,156 irreducible k-points) on 4 vCPUs (Intel Xeon), summing to 24 s.", "Together these used 65 vCPU-minutes."]}}